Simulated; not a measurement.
{"material": "amorphous Zr₂Al₂O₇", "defect": "interstitial Co", "method": "These results are calculated by density functional theory, in the hybrid HSE06 unless a key names another functional. The film is modelled by 6 periodic cells, with no surface, which were chosen from 8 for a low energy and a wide gap. First the learned potential PET-MAD-S 1.6 quenched them from the melt at about 60 K/ps, with springs to keep hot anions from pairing. r²SCAN then aged each by keeping whichever of over 100 local disturbances lowered it, and r²SCAN+rVV10 relaxed it to zero stress. Plain r²SCAN then relaxed its atoms once more. Each site is a random hollow of a cell. The film only relaxes about the defect, and isn't melted or annealed with it, so an impurity that was there during growth may be bonded otherwise. The search can move the defect by a bond or more, and to another place at each charge. Our plane-wave PAW DFT code relaxed each charge at fixed volume and spin, first in r²SCAN (500 eV) from distorted starts and from the neighbouring charges' structures, and then in HSE06 (450 eV) from the best of those, and at some sites also from the bond that two holes make in the cell with nothing added, at Γ. Spin–orbit coupling and zero-point motion are left out. Charged cells have Kumagai and Oba's correction, and vertical levels that of Gake et al., both in our own code, with the film's dielectric constants from perturbation theory in r²SCAN, at Γ in one to three of its cells. A carrier that is trapped away from the defect gets a point charge of its own, even in a neutral cell. Where such a neutral has one pair and no spin, the defect's point charge is shifted by the dipole of the ions' moves. With a distant carrier the correction is rough, and can be off by more than the error stated below.", "known_error": "In our tests, mostly on vacancies, H and main-group guests in oxides and nitrides, a site's thermodynamic level in HSE06 moved by 0.05 eV in VASP at the same structures (root mean square), by 0.2 in a cell four times as large, and by 0.2 with 60% more starts, which moved a mean of six sites by 0.1. Most hardly moved, and a few by 1 eV or more. Those starts moved HSE06's vertical levels by 0.4 eV, and formation energies in both HSE06 and r²SCAN by 0.2, apart from two sites in Si₃N₄. Where we compared them, HSE06's gaps of such cells lay from about 1.5 eV under measured ones (SiO₂ and AlN) to about 1 over (Nb₂O₅), so whether a level near an edge is in a real film's gap isn't settled.", "check_against_measurements": "In HSE06, eleven vertical levels in amorphous oxides were 0.9 eV from measured absorption, photoemission and detrapping energies (root mean square), which misses our bar of 0.6, though an absorption also has the attraction that these leave out. The error in a change was 1.2 eV, against 2.1 for predicting none. HSE06's thermodynamic levels in two silicate glasses failed against redox potentials in melts: under 80% of pairs were in order, and changes were worse than predicting none. A melt compensates each charge and these cells don't, and the errors follow the defect's charge, by about 1 eV for each unit.", "definitions": "A level is the Fermi level at which two relaxed charges are equal in energy, whatever barrier lies between them. A vertical level keeps the atoms of its first charge, and has no attraction between electron and hole. Each method's edges are its own highest filled and lowest empty levels of the same cell with nothing added. They can be tail states, and they and the film's own traps can lie on the miscoordinated atoms that a fast quench leaves. U is the level at which a charge gains an electron less that at which it loses one. It is given only at sites where every carrier is on or beside the defect, and the spin on the Co changes in both steps with no bond between anions made or broken, so its mean needn't be the difference of the mean levels. A carrier counts as spread if under about half of it lies in a sphere of 15 atoms' volume. So small a cell can't hold a shallow, hydrogen-like state. A state with no unpaired electron is spin-restricted. Each method has its own state of each charge, which is the lowest that it found before any correction, except that one with a spread carrier has to be 0.7 eV lower to count, and one with a carrier trapped elsewhere 0.5 eV. Charges that weren't tried can be lower, as the film itself can trap further carriers. A bond is any contact within 0.45 Å of the covalent radii's sum that no third atom bridges at over 80°. But two cations, or two anions, that have two N or O neighbours in common count as bonded only if they share a filled orbital near the gap. Formation energies have the Fermi level at the method's own valence edge, and exchange atoms with fcc Co. They leave out what the glass itself gained, where undoing the defect shows a gain. If the Co held all the change, its formal valence would be the charge. An atom's spin or share is that in its Voronoi cell. Where a state lists contacts between the film's cations, two that have an N or O neighbour in common appear only if they share a filled orbital near the gap. A real bond can be missing from that list.", "charges_tried": ["+4", "+3", "+2", "+1", "0"], "site": "1 of 6", "place_angstrom": [1.65, 3.65, 2.79], "the_host_cells_atoms_by_number_of_bonds_in_r2scan": {"Al": {"4": 6, "5": 12, "6": 2}, "O": {"3": 49, "4": 20, "5": 1}, "Zr": {"5": 1, "6": 5, "7": 11, "8": 3}}, "structure_before_relaxing_made_from_the_r2scan_host": {"lattice_angstrom": [[10.687, 0.014, -0.02], [0.013, 10.925, -0.003], [-0.019, -0.003, 10.468]], "positions_angstrom": {"Al1": [6.76, 8.61, 7.38], "Al2": [6.93, 5.65, 7.02], "Al3": [1.57, 10.05, 5.78], "Al4": [-0.47, 3.11, 3.59], "Al5": [4.49, 10.68, 9.73], "Al6": [6.2, 10.56, 2.06], "Al7": [4.22, 9.47, 6.69], "Al8": [9.28, 9.75, 7.52], "Al9": [1.66, 5.19, 5.63], "Al10": [7.29, 9.53, 4.71], "Al11": [7.59, 9.87, 10.31], "Al12": [4.49, 6.7, 8.56], "Al13": [7.41, 6.09, 4.16], "Al14": [9.52, 4.32, 1.08], "Al15": [3.92, 2.64, 0.07], "Al16": [1.07, 5.98, 2.55], "Al17": [9.47, 0.79, 5.26], "Al18": [6.32, 3.26, 4.87], "Al19": [4.49, 6.58, 5.16], "Al20": [0.92, 8.93, 2.6], "O21": [3.4, 10.61, 5.44], "O22": [5.0, 8.1, 7.64], "O23": [8.96, 2.8, 2.08], "O24": [4.42, 8.3, 1.84], "O25": [9.03, 2.48, 4.87], "O26": [7.28, 6.44, 2.33], "O27": [1.85, 5.67, 0.85], "O28": [8.64, 0.37, 6.73], "O29": [8.76, 5.89, 5.44], "O30": [1.59, 9.46, 4.12], "O31": [7.3, 7.07, 8.02], "O32": [1.84, 4.18, 7.26], "O33": [-0.1, 4.56, 2.58], "O34": [3.35, 9.39, 9.82], "O35": [4.6, 3.74, 5.22], "O36": [5.9, 10.43, 0.28], "O37": [7.5, 9.87, 8.48], "O38": [0.56, 0.66, 5.73], "O39": [7.86, 1.96, 8.69], "O40": [0.34, 3.85, 5.24], "O41": [8.67, 10.65, 4.12], "O42": [4.57, 6.05, 3.49], "O43": [3.37, 0.95, -0.08], "O44": [6.15, 1.55, 5.48], "O45": [7.76, 4.23, 10.83], "O46": [3.23, 2.04, 6.56], "O47": [9.56, 6.17, 0.76], "O48": [4.72, 6.81, 10.28], "O49": [3.39, 5.73, 6.22], "O50": [5.83, 9.82, 3.61], "O51": [10.38, 10.58, 8.75], "O52": [10.85, 1.46, 3.15], "O53": [6.22, 6.38, 5.51], "O54": [2.86, 2.98, 1.46], "O55": [1.32, 1.43, 8.67], "O56": [3.83, 11.28, 2.9], "O57": [-0.14, 3.57, 10.28], "O58": [8.04, 7.96, 3.96], "O59": [2.02, 7.59, 2.29], "O60": [8.65, 0.41, 0.11], "O61": [5.28, 2.63, 3.27], "O62": [5.44, 5.22, 8.05], "O63": [10.5, 7.3, 3.24], "O64": [6.11, 9.84, 6.15], "O65": [4.06, 8.25, 5.14], "O66": [10.73, 9.19, 6.3], "O67": [0.7, 6.62, 6.08], "O68": [2.1, 5.26, 3.86], "O69": [5.67, 2.58, 10.62], "O70": [5.45, 2.52, 7.94], "O71": [8.13, 8.13, -0.07], "O72": [1.08, 8.46, 9.91], "O73": [8.28, 4.87, 8.16], "O74": [7.13, 3.94, 6.31], "O75": [0.46, 0.96, 0.63], "O76": [10.11, 9.51, 1.95], "O77": [4.85, 10.79, 8.02], "O78": [7.09, 1.13, 2.26], "O79": [2.7, 6.63, 8.82], "O80": [5.02, 4.55, 1.55], "O81": [10.09, 2.78, 7.62], "O82": [0.17, 5.92, 8.7], "O83": [8.25, 8.75, 6.21], "O84": [7.69, 9.65, 1.75], "O85": [3.33, 3.76, 9.31], "O86": [1.99, 10.05, 1.59], "O87": [2.6, 2.41, 3.89], "O88": [2.4, 9.23, 7.21], "O89": [7.17, 4.32, 3.7], "O90": [9.74, 8.08, 8.17], "Zr91": [3.94, 3.85, 7.23], "Zr92": [2.01, 1.23, 2.18], "Zr93": [6.78, 3.53, 9.09], "Zr94": [1.47, 4.69, 9.6], "Zr95": [6.59, 0.8, 7.35], "Zr96": [9.14, 0.49, 2.08], "Zr97": [9.2, 3.98, 6.33], "Zr98": [3.71, 4.08, 3.12], "Zr99": [3.67, 9.29, 3.45], "Zr100": [9.92, 1.6, 9.38], "Zr101": [9.8, 7.68, 5.22], "Zr102": [2.82, 7.72, 0.36], "Zr103": [8.96, 6.59, 9.25], "Zr104": [1.26, 2.2, 6.86], "Zr105": [5.43, 6.49, 1.69], "Zr106": [4.16, 1.43, 4.74], "Zr107": [1.51, 10.52, 9.91], "Zr108": [8.81, 7.86, 1.89], "Zr109": [6.8, 3.1, 1.9], "Zr110": [1.06, 7.73, 7.9], "Co111": [1.65, 3.65, 2.79]}}, "gap_in_hse06_ev": 5.54, "gap_in_r2scan_ev": 4.32, "levels": [{"charges": "+4/+3", "above_valence_edge_in_hse06_ev": 0.34, "below_conduction_edge_in_hse06_ev": 5.2, "above_valence_edge_in_r2scan_ev": -0.2}, {"charges": "+3/+2", "above_valence_edge_in_hse06_ev": 1.1, "below_conduction_edge_in_hse06_ev": 4.44, "above_valence_edge_in_r2scan_ev": 0.91}, {"charges": "+2/+1", "above_valence_edge_in_hse06_ev": 2.79, "below_conduction_edge_in_hse06_ev": 2.75, "above_valence_edge_in_r2scan_ev": 1.7}, {"charges": "+1/0", "above_valence_edge_in_hse06_ev": 4.36, "below_conduction_edge_in_hse06_ev": 1.18, "above_valence_edge_in_r2scan_ev": 3.21}], "vertical_levels": [{"from_charge": "+4", "to_charge": "+3", "above_valence_edge_in_hse06_ev": 1.15, "below_conduction_edge_in_hse06_ev": 4.4}, {"from_charge": "+3", "to_charge": "+2", "above_valence_edge_in_hse06_ev": 3.14, "below_conduction_edge_in_hse06_ev": 2.4}, {"from_charge": "+2", "to_charge": "+3", "above_valence_edge_in_hse06_ev": -0.67, "below_conduction_edge_in_hse06_ev": 6.21, "notes_on_hse06": ["Here it lies within the valence band."]}, {"from_charge": "+2", "to_charge": "+1", "above_valence_edge_in_hse06_ev": 4.2, "below_conduction_edge_in_hse06_ev": 1.35}, {"from_charge": "+1", "to_charge": "+2", "above_valence_edge_in_hse06_ev": 1.5, "below_conduction_edge_in_hse06_ev": 4.04}, {"from_charge": "+1", "to_charge": "0", "above_valence_edge_in_hse06_ev": 5.37, "below_conduction_edge_in_hse06_ev": 0.17}, {"from_charge": "0", "to_charge": "+1", "above_valence_edge_in_hse06_ev": 3.16, "below_conduction_edge_in_hse06_ev": 2.38}], "u_by_charge_in_hse06_ev": {"+3": 0.76, "+2": 1.69, "+1": 1.57}, "states_in_hse06": [{"charge": "+4", "unpaired_electrons": 1, "carriers": "on or beside the defect", "lowest_of_the_charges_tried_at_fermi_levels": "below 0.34 eV", "formation_energy_in_r2scan_ev": -2.37, "correction_included_in_hse06_ev": 2.32, "bonds_of_the_added_Co": "O at 1.77, O at 1.84, O at 1.85, O at 1.85, O at 1.88, O at 1.89 Å", "atoms_with_most_spin": [{"atom": "Co111", "spin": 0.99}], "other_minima": [{"uncorrected_energy_over_this_in_hse06_ev": -0.47, "unpaired_electrons": 3, "carriers": "some trapped elsewhere in the film"}, {"uncorrected_energy_over_this_in_hse06_ev": 0.28, "unpaired_electrons": 3}], "unpaired_electrons_tried_in_either_method": [1, 3, 5], "starts": {"HSE06": 3, "r²SCAN": 39}, "largest_force_ev_per_angstrom": 0.037, "relaxed_positions_of_atoms_that_moved_over_0.15_angstrom": {"Al2": [7.16, 5.68, 7.02], "Al3": [1.43, 9.94, 5.65], "Al4": [-0.34, 2.97, 3.46], "Al5": [4.49, 10.88, 9.8], "Al6": [6.01, 10.72, 2.04], "Al9": [1.51, 5.38, 5.08], "Al13": [6.83, 6.19, 3.97], "Al14": [9.57, 4.16, 0.9], "Al15": [3.97, 3.09, 0.19], "Al16": [0.43, 6.2, 1.98], "Al18": [6.6, 3.29, 5.03], "Al19": [4.54, 6.65, 5.37], "Al20": [0.84, 9.09, 2.6], "O21": [3.32, 10.68, 5.28], "O24": [3.92, 7.98, 2.01], "O25": [9.18, 2.49, 4.81], "O26": [6.89, 6.47, 2.09], "O27": [1.76, 5.61, 0.69], "O29": [8.77, 5.9, 5.95], "O30": [1.6, 8.99, 4.17], "O31": [7.27, 7.07, 8.18], "O32": [1.96, 3.9, 7.39], "O33": [0.24, 4.31, 2.25], "O34": [3.28, 9.63, 10.02], "O35": [5.18, 4.15, 5.59], "O38": [0.5, 0.58, 5.46], "O39": [7.81, 1.91, 8.82], "O40": [0.49, 3.89, 5.01], "O41": [8.5, 10.69, 4.18], "O42": [4.94, 6.0, 3.72], "O43": [3.67, 1.32, 0.11], "O44": [6.32, 1.55, 5.54], "O46": [3.34, 2.51, 5.49], "O47": [9.66, 6.06, 0.84], "O49": [3.2, 5.48, 5.71], "O50": [5.73, 10.01, 3.72], "O51": [10.41, 10.7, 8.39], "O52": [10.88, 1.38, 2.74], "O53": [6.28, 6.53, 5.69], "O54": [2.14, 3.14, 0.6], "O55": [2.2, 1.11, 7.84], "O56": [4.19, 11.35, 2.62], "O57": [-0.26, 3.39, 10.03], "O58": [7.73, 7.87, 3.96], "O59": [1.24, 7.73, 1.63], "O60": [8.79, 0.3, 0.19], "O61": [5.37, 2.8, 3.51], "O63": [10.08, 6.98, 3.27], "O66": [10.61, 9.12, 6.17], "O67": [0.65, 6.6, 5.9], "O68": [2.13, 5.44, 3.38], "O69": [5.7, 3.16, 10.81], "O71": [8.28, 8.19, 0.0], "O72": [1.1, 8.57, 9.52], "O73": [8.36, 4.86, 8.34], "O74": [7.44, 3.79, 6.49], "O75": [0.87, 0.82, 0.0], "O76": [9.91, 9.5, 2.25], "O79": [2.73, 6.68, 8.65], "O80": [3.97, 4.45, 1.72], "O81": [10.34, 2.54, 7.45], "O84": [7.5, 9.67, 1.81], "O85": [3.56, 4.1, 9.28], "O86": [2.1, 10.17, 2.06], "O87": [2.47, 2.85, 3.01], "O89": [7.28, 4.43, 3.76], "Zr91": [4.07, 3.75, 7.26], "Zr92": [2.06, 1.2, 1.65], "Zr94": [1.48, 4.44, 9.33], "Zr96": [9.0, 0.42, 2.22], "Zr97": [9.41, 3.97, 6.4], "Zr98": [3.87, 4.12, 4.0], "Zr100": [9.8, 1.5, 9.3], "Zr101": [9.57, 7.56, 5.21], "Zr102": [2.63, 7.81, 0.12], "Zr104": [1.47, 2.12, 6.42], "Zr105": [4.98, 6.33, 1.65], "Zr106": [4.67, 1.04, 4.52], "Zr107": [1.65, 10.52, 9.05], "Zr108": [8.55, 7.86, 1.98], "Zr109": [6.96, 3.2, 2.01], "Zr110": [1.02, 7.58, 7.71], "Co111": [2.11, 4.3, 1.93]}}, {"charge": "+3", "unpaired_electrons": 0, "carriers": "on or beside the defect", "lowest_of_the_charges_tried_at_fermi_levels": "above 0.34 eV and below 1.10 eV", "formation_energy_in_r2scan_ev": -2.57, "correction_included_in_hse06_ev": 1.5, "bonds_of_the_added_Co": "O at 1.87, O at 1.88, O at 1.88, O at 1.88, O at 1.96, O at 2.09 Å", "other_minima": [{"uncorrected_energy_over_this_in_hse06_ev": 0.17, "unpaired_electrons": 2}, {"uncorrected_energy_over_this_in_hse06_ev": 0.3, "unpaired_electrons": 4}], "unpaired_electrons_tried_in_either_method": [0, 2, 4], "starts": {"HSE06": 3, "r²SCAN": 35}, "largest_force_ev_per_angstrom": 0.03, "relaxed_positions_of_atoms_that_moved_over_0.15_angstrom": {"Al4": [-0.15, 3.15, 3.89], "Al5": [4.49, 10.83, 9.82], "Al14": [9.34, 4.43, 0.97], "Al15": [3.88, 2.92, 0.28], "O23": [9.15, 2.58, 1.5], "O30": [1.68, 9.62, 4.03], "O33": [-0.1, 4.33, 2.47], "O40": [0.43, 3.88, 5.38], "O43": [3.42, 1.1, 0.2], "O45": [7.59, 4.32, 10.91], "O50": [5.89, 9.68, 3.67], "O52": [11.03, 1.69, 2.97], "O54": [2.4, 3.02, 1.46], "O56": [4.12, 11.13, 2.83], "O80": [4.64, 4.39, 1.46], "O87": [2.73, 2.23, 3.84], "Zr92": [2.34, 1.02, 2.14], "Zr94": [1.55, 4.86, 9.54], "Zr99": [3.78, 9.15, 3.54], "Zr105": [5.34, 6.37, 1.67], "Co111": [0.33, 2.73, 1.43]}}, {"charge": "+2", "unpaired_electrons": 3, "carriers": "on or beside the defect", "lowest_of_the_charges_tried_at_fermi_levels": "above 1.10 eV and below 2.79 eV", "formation_energy_in_r2scan_ev": -1.66, "correction_included_in_hse06_ev": 0.85, "bonds_of_the_added_Co": "O at 1.94, O at 2.05, O at 2.06, O at 2.08, O at 2.10 Å", "atoms_with_most_spin": [{"atom": "Co111", "spin": 2.67}], "other_minima": [{"uncorrected_energy_over_this_in_hse06_ev": 0.32, "unpaired_electrons": 1}], "unpaired_electrons_tried_in_either_method": [1, 3], "starts": {"HSE06": 4, "r²SCAN": 26}, "largest_force_ev_per_angstrom": 0.027, "relaxed_positions_of_atoms_that_moved_over_0.15_angstrom": {"Al14": [9.35, 4.45, 1.05], "O30": [1.7, 9.64, 3.99], "O50": [5.88, 9.68, 3.65], "O52": [10.98, 1.64, 2.95], "O56": [4.11, 11.14, 2.79], "O86": [2.0, 9.95, 1.46], "O87": [2.73, 2.22, 3.83], "Zr92": [2.27, 0.97, 2.16], "Zr94": [1.51, 4.84, 9.5], "Zr99": [3.78, 9.16, 3.51], "Co111": [0.66, 2.89, 1.4]}}, {"charge": "+1", "unpaired_electrons": 2, "carriers": "on or beside the defect", "lowest_of_the_charges_tried_at_fermi_levels": "above 2.79 eV and below 4.36 eV", "formation_energy_in_r2scan_ev": 0.04, "correction_included_in_hse06_ev": 0.32, "bonds_of_the_added_Co": "O at 1.93, O at 1.99, O at 2.15, O at 2.25, O at 2.34 Å", "atoms_with_most_spin": [{"atom": "Co111", "spin": 1.94}], "other_minima": [{"uncorrected_energy_over_this_in_hse06_ev": 0.34, "unpaired_electrons": 2}], "unpaired_electrons_tried_in_either_method": [0, 2, 4], "starts": {"HSE06": 3, "r²SCAN": 19}, "largest_force_ev_per_angstrom": 0.024, "relaxed_positions_of_atoms_that_moved_over_0.15_angstrom": {"O24": [4.21, 8.19, 1.91], "O27": [1.85, 5.47, 0.81], "O33": [-0.05, 4.42, 2.43], "O54": [3.0, 2.84, 1.5], "O57": [-0.27, 3.63, 10.19], "O59": [1.68, 7.55, 2.03], "O63": [10.34, 7.08, 3.32], "O75": [0.57, 1.12, 0.6], "Zr94": [1.49, 4.76, 9.41], "Co111": [1.2, 3.33, 1.06]}}, {"charge": "0", "unpaired_electrons": 1, "carriers": "on or beside the defect", "lowest_of_the_charges_tried_at_fermi_levels": "above 4.36 eV", "formation_energy_in_r2scan_ev": 3.26, "bonds_of_the_added_Co": "O at 1.87, O at 2.08, O at 2.14, O at 2.14, Zr at 2.57 Å", "atoms_with_most_spin": [{"atom": "Co111", "spin": 1.52}, {"atom": "Zr92", "spin": -0.34, "from_the_added_atom_angstrom": 2.6, "bonds": "O at 2.14, O at 2.15, O at 2.16, O at 2.17, O at 2.28, O at 2.28, Co at 2.57 Å"}], "other_minima": [{"uncorrected_energy_over_this_in_hse06_ev": 0.25, "unpaired_electrons": 1}], "unpaired_electrons_tried_in_either_method": [1, 3], "starts": {"HSE06": 3, "r²SCAN": 14}, "largest_force_ev_per_angstrom": 0.022, "relaxed_positions_of_atoms_that_moved_over_0.15_angstrom": {"Al20": [0.97, 9.08, 2.53], "O24": [4.19, 8.19, 1.91], "O29": [8.67, 5.89, 5.57], "O43": [3.39, 0.92, -0.22], "O52": [10.71, 1.35, 3.28], "O54": [3.11, 2.87, 1.52], "O59": [1.67, 7.58, 2.07], "O63": [10.32, 7.08, 3.35], "Zr92": [1.91, 1.25, 2.29], "Co111": [1.39, 3.57, 1.32]}}]}